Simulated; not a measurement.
{"formula": "ScMoO4", "space_group": "Pbcn", "property": "surface energy and band edges", "of": {"face": "(0 1 0)", "termination": "2 O, with Mo at 0.33 Å beneath it as cut"}, "method": {"name": "r²SCAN+U (U = 2.7 eV on Mo) on a slab, with HSE06 for the band edges that are marked so", "program": "dft", "known_error": "Magnets with a gap are untested, and on ten faces of other crystals ionisation energies were on average 0.8 eV too low in r²SCAN and 0.4 eV off in HSE06, and up to 1.7 and 1.1 too low. No slab in those tests had a U."}, "notes": ["Those differ slightly, which adds to the error of any difference between the runs, and can by itself fail a check.", "The slab was started in the crystal's magnetic order, and no other was tried at the face.", "The band edges are the crystal's own, and leave out the face's states in the gap.", "The moments are sizes, for each element's outermost atoms, however deep those lie. Each is within a sphere whose radius is about 0.4 of its atom's shortest bond, so a change in that bond at the face changes the value by that alone.", "The cut breaks 8.3 Mo–O (2.13 Å) and 8.3 Sc–O (2.11 Å) bonds per nm², for the two new faces together.", "The slab is bare and stoichiometric. A learned potential (PET-OMat) chose its cut and starting positions, from which r²SCAN+U relaxed it, with its middle held. A reconstruction may have been missed.", "The remaining notes are on the crystal's structure and ground state.", "The gap in r²SCAN+U may be too narrow, but a U on Mo or W can also open a gap in a crystal that is really a metal.", "r²SCAN+U can choose the wrong magnetic order, or give one to a crystal that really has none.", "A U can give moments to a compound with one d electron that really has none, as it does the metal SrVO₃, and VO₂, whose ions really pair."], "caution": "Some of these results are doubtful; see the notes after them.", "structure": {"cell": {"a": 4.747, "b": 5.75, "c": 10.144}, "sites": [["Sc", "4a", 0, 0, 0], ["Mo", "4c", 0, 0.3385, 0.25], ["O", "8d", 0.2041, 0.281, 0.0925], ["O", "8d", 0.2389, 0.0553, 0.3263]], "relaxed_in": "r²SCAN+U (U = 2.7 eV on Mo)", "starting_structure": "a calculated one from the Alexandria database", "slab": {"atoms": 72, "thickness_A": 17.3, "surface_cell": {"a": 4.75, "b": 10.14, "gamma": 90.0}}}, "values": {"surface_energy_J_per_m2": 0.93, "ionisation_energy_eV": 5.34, "electron_affinity_eV": 4.23, "ionisation_energy_hse06_eV": 5.37, "electron_affinity_hse06_eV": 3.97, "gap_at_face_eV": 1.01, "filled_surface_states_above_valence_top_eV": 0.1, "tensile_surface_stress_averaged_over_directions_N_per_m": -1.3, "outer_atoms_move_out_from_slab_middle_A": {"O": 0.01}, "moment_within_spheres_of_topmost_atoms_μB": {"Mo": 0.46}, "their_moment_within_spheres_in_the_crystal_μB": {"Mo": 0.55}}, "ground_state": {"method": "r²SCAN+U", "program": "dft", "energy_above_hull_meV_per_atom": 37, "magnetic_order": "antiferromagnetic"}, "notes_on_the_results": {"notes": ["In HSE06 the crystal and the slab may have their open shells in different states, so its band edges are less sure.", "In the slab's middle, the orbitals that have a U started from the crystal's own filling. Near its faces they went on from a thinner slab's, which had started from that too. The free atoms were slightly shaken. Some or all of the outer Mo ions ended in another filling than the crystal's. The outer ions' other fillings weren't searched, and one may lie lower."]}, "run_times": {"this_property": ["The learned potential PET-OMat, first guess at the structure, which DFT may not use (24 atoms): 10 s on 4 vCPUs (AMD EPYC).", "The learned potential PET-OMat, screening and relaxations of candidate slabs, 4 runs: from 2.0 min (at most 96 atoms, 1 face) to 11 min (at most 96 atoms, 12 faces) on 16 vCPUs (AMD EPYC), summing to 20 min.", "r²SCAN+U relaxation in a fixed cell, 11 runs (spin-polarised): from 33 s (24 atoms, 42 k-points, 6 steps) to 7.4 min (120 atoms, 9 k-points, cell with vacuum, 8 steps) on 16 vCPUs, summing to 30 min.", "r²SCAN+U single point, 3 runs (24 atoms, spin-polarised): from 30 s to 42 s (both of those: 50 k-points) on 4 vCPUs (AMD EPYC), summing to 1.9 min.", "r²SCAN+U single point, 12 runs (spin-polarised): from 22 s (24 atoms, 108 k-points) to 3.9 min (120 atoms, 12 k-points, cell with vacuum) on 16 vCPUs, summing to 17 min.", "r²SCAN+U single point with band energies, 3 runs (spin-polarised, cell with vacuum): from 3.1 min (72 atoms, 18 k-points, bands at 22 k-points) to 6.6 min (120 atoms, 12 k-points, bands at 17 k-points) on 16 vCPUs (AMD EPYC), summing to 16 min.", "r²SCAN+U single point with band energies (24 atoms, 30 k-points, bands at 1 k-point, spin-polarised): 22 s on 4 vCPUs (AMD EPYC).", "HSE06 single point with band energies (24 atoms, 30 k-points, bands at 1 k-point, spin-polarised): 81 s on 16 vCPUs (AMD EPYC).", "PBEsol+U single point, 2 runs (24 atoms, 12 k-points, spin-polarised): 8 to 15 s each on 4 vCPUs.", "PBEsol+U search for the lowest filling of the orbitals (24 atoms, 12 k-points, spin-polarised, light settings): 40 s on 4 vCPUs (AMD EPYC 9R45).", "HSE06 single point with band energies (24 atoms, 30 k-points, bands at 1 k-point, spin-polarised): 3.0 min on 16 vCPUs (AMD EPYC).", "HSE06 single point, 2 runs (72 atoms, spin-polarised, cell with vacuum): 1.7 h (8 k-points) and 2.2 h (6 k-points) on 32 vCPUs (AMD EPYC).", "HSE06 single point (48 atoms, 8 k-points, spin-polarised, cell with vacuum): 87 min on 16 vCPUs (AMD EPYC).", "Together these used 172 vCPU-hours.", "These runs were for 3 cuts of its faces together."]}}